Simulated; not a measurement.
{"material": "VIr on diamond(111)", "family": "contacts to diamond", "design": {"semiconductor": "diamond", "face": "(111)", "contact": "VIr", "termination": null}, "name": "VIr on diamond(111)", "semiconductor": "diamond", "semiconductor_face": "(111)", "contact": "VIr", "contact_structure": "relaxed from COD 2310206", "contact_space_group": "Cmmm", "spin": "none, so any magnetic order is left out", "terminating_element": null, "segregated_element": null, "method": "Periodic cells of alternating semiconductor and contact, each with two interfaces and its own orientation of the contact, which takes the strain. The learned potential PET-MAD chose each cell's endings and arrangement. Our DFT code then relaxed all but the semiconductor's middle in r²SCAN (PAW, 480 eV). A barrier joins r²SCAN's Fermi level to the bulk's HSE06 band edges through the electrostatic potential in that middle, with spin–orbit coupling in the valence edge. It and the interface energy are means of the cell's two interfaces. The interface energy is against the bulk semiconductor and the strained contact, whose strain energy is the learned potential's, at the chemical potentials given, which are in the middle of any range that is left free, and against the pure element for any added atoms. That with no reservoir has each cell at the potentials that favour it least, of those that the two crystals allow. A relaxation has settled once its forces are under 0.12 eV/Å and the next step promises under 0.03 eV, or once they are under 0.35 eV/Å and two steps have gained under 0.03 eV.", "check_against_measurements": {"summary": "This method failed its comparison with measurements on such contacts. Against published hole barriers of 38 contacts on bare or terminated diamond, it was 0.62 eV off (root mean square), and 0.31 eV too high on average. The difference between two contacts or terminations was 0.66 eV off, which ties with the 0.67 eV of predicting none. Compounds and interface energies are unchecked. That comparison came before terminated faces were made to keep their order, and a rerun of most of those cases was no better. The calculated gap is 5.30 eV, against a measured 5.47 (as quoted by Baumann and Nemanich, Journal of Applied Physics 83, 2072, 1998). So these values are this method's, and aren't known to be a real contact's.", "properties": {}}, "notes": ["every interface is clean and at 0 K; the search lets the outer 3 to 4 Å of each crystal mix, which for a reactive metal can take up most or all of the contact, as that may be only 11 Å thick", "the search is short and can miss the lowest arrangement, and the barriers have no image lowering or band bending", "the k-mesh is shifted to leave out the zone's centre, so states at a band's very edge aren't sampled; a negative barrier means that the Fermi level lies in the band, and its size is rough", "VASP supplied the band edges' small steps from the k-mesh to the true extrema, and the spin–orbit shift"], "electron_barrier_eV": 3.91, "hole_barrier_eV": 1.39, "hse06_band_gap_eV": 5.3, "interface_energy_J_per_m2": 3.61, "interface_energy_with_no_reservoir_J_per_m2": 4.25, "values_are": "means over the cells", "cells_without_a_result": 0, "barrier_standard_error_eV": 0.1, "barrier_standard_error_is": "from the 0.14 eV by which such a contact's cells usually scatter", "chemical_potentials_against_the_elements_eV": {"C": 0.0, "V": -0.61, "Ir": -0.61}, "cells": [{"contact_face": "(001)", "contact_strains_percent": [4.7, -5.0], "area_angstrom2": 38.4, "formula": "C140Ir16V22", "electron_barrier_eV": 3.94, "hole_barrier_eV": 1.36, "interface_energy_J_per_m2": 3.64, "k_mesh": [6, 4, 1], "largest_force_eV_per_angstrom": 0.151, "relaxation_settled": true, "thickest_mixed_layer_angstrom": 0.0, "contact_atoms": 38, "contact_atoms_over_3.6_angstrom_from_the_semiconductors": 27, "structure_from_the_learned_potential": {"lattice_angstrom": [[0.0, 4.361, 0.0], [-8.812, -2.18, 0.0], [-2.588, 1.222, 34.495]], "species": ["V", "V", "V", "V", "Ir", "Ir", "Ir", "Ir", "V", "V", "V", "V", "V", "C", "C", "C", "C", "C", "C", "C", "C", "C", "C", "C", "C", "C", "C", "C", "C", "C", "C", "C", "C", "C", "C", "C", "C", "C", "C", "C", "C", "C", "C", "C", "C", "C", "C", "C", "C", "C", "C", "C", "C", "C", "C", "C", "C", "C", "C", "C", "C", "C", "C", "C", "C", "C", "C", "C", "C", "C", "C", "C", "C", "C", "C", "C", "C", "C", "C", "C", "C", "C", "C", "C", "C", "C", "C", "C", "C", "C", "C", "C", "C", "C", "C", "C", "C", "C", "C", "C", "C", "C", "C", "C", "C", "C", "C", "C", "C", "C", "C", "C", "C", "C", "C", "C", "C", "C", "C", "C", "C", "C", "C", "C", "C", "C", "C", "C", "C", "C", "C", "C", "C", "C", "C", "C", "C", "C", "C", "C", "C", "C", "C", "C", "C", "C", "C", "C", "C", "C", "C", "C", "C", "V", "V", "V", "V", "V", "Ir", "Ir", "Ir", "Ir", "V", "V", "V", "V", "Ir", "Ir", "Ir", "Ir", "V", "V", "V", "V", "Ir", "Ir", "Ir", "Ir"], "cartesian_positions_angstrom": [[-4.363, 0.885, -15.393], [-6.87, -1.371, -15.396], [0.005, 2.251, -15.414], [-2.451, -0.545, -15.397], [-2.269, 1.662, -14.175], [-0.092, 0.036, -14.148], [-6.532, 0.785, -13.924], [-4.723, 3.039, -13.91], [-4.431, 0.83, -12.4], [-7.055, -1.357, -12.38], [-8.72, 0.654, -12.232], [-2.768, 3.024, -12.185], [-1.312, 0.72, -12.131], [-6.28, 2.19, -10.551], [-5.02, 0.012, -10.537], [-7.535, -0.008, -10.54], [-8.794, 2.167, -10.533], [-3.767, 2.18, -10.51], [-1.247, 2.175, -10.505], [-2.509, -0.0, -10.481], [-6.28, 0.738, -10.072], [-5.028, 2.915, -10.055], [-7.538, -1.458, -10.049], [0.021, 2.9, -10.03], [-3.769, 0.732, -10.012], [-2.501, 2.9, -10.007], [-1.241, 0.712, -9.998], [-6.288, 0.733, -8.489], [-5.039, 2.913, -8.473], [-8.796, 0.722, -8.46], [-7.548, -1.455, -8.47], [-3.784, 0.73, -8.45], [-1.258, 0.721, -8.444], [-2.515, 2.904, -8.452], [-6.295, -0.717, -7.968], [-5.04, 1.457, -7.959], [-7.537, 1.453, -7.966], [-3.777, -0.73, -7.954], [-1.248, 3.624, -7.951], [-8.805, -0.729, -7.956], [-2.524, 1.453, -7.945], [-5.032, 1.457, -6.415], [-7.547, 1.441, -6.419], [-6.282, -0.731, -6.42], [-2.52, 1.445, -6.407], [0.008, 1.459, -6.411], [-3.779, -0.726, -6.41], [-1.248, 3.63, -6.407], [-3.772, 2.181, -5.901], [-7.538, -0.01, -5.903], [-5.034, 0.006, -5.903], [-6.293, 2.176, -5.903], [0.014, 0.002, -5.901], [-2.512, -0.007, -5.897], [-1.259, 2.173, -5.905], [-7.551, -0.01, -4.362], [-5.034, -0.0, -4.363], [-3.786, 2.177, -4.361], [-8.811, 2.18, -4.356], [-6.291, 2.181, -4.36], [-1.254, 2.175, -4.364], [-2.515, -0.012, -4.356], [-5.037, 2.91, -3.848], [-2.519, 2.894, -3.852], [-3.773, 0.722, -3.852], [-8.807, 0.723, -3.851], [-1.26, 0.723, -3.85], [-6.294, 0.725, -3.854], [-7.548, -1.461, -3.849], [-5.036, 2.907, -2.313], [-2.518, 2.907, -2.313], [-3.777, 0.727, -2.313], [-8.812, 0.727, -2.313], [-1.259, 0.727, -2.313], [-6.294, 0.727, -2.313], [-7.553, -1.454, -2.313], [-3.777, -0.727, -1.799], [-1.259, 3.634, -1.799], [-2.518, 1.454, -1.799], [-7.553, 1.454, -1.799], [0.0, 1.454, -1.799], [-5.036, 1.454, -1.799], [-6.294, -0.727, -1.799], [-3.777, -0.727, -0.257], [-1.259, 3.634, -0.257], [-2.518, 1.454, -0.257], [-7.553, 1.454, -0.257], [0.0, 1.454, -0.257], [-5.036, 1.454, -0.257], [-6.294, -0.727, -0.257], [-2.518, 0.0, 0.257], [0.0, 4.361, 0.257], [-1.259, 2.18, 0.257], [-6.294, 2.18, 0.257], [-7.553, 0.0, 0.257], [-3.777, 2.18, 0.257], [-5.036, 0.0, 0.257], [-2.518, 0.0, 1.799], [0.0, 4.361, 1.799], [-1.259, 2.18, 1.799], [-6.294, 2.18, 1.799], [-7.553, 0.0, 1.799], [-3.777, 2.18, 1.799], [-5.036, 0.0, 1.799], [-1.259, 0.727, 2.313], [-7.553, -1.454, 2.313], [-8.812, 0.727, 2.313], [-5.036, 2.907, 2.313], [-6.294, 0.727, 2.313], [-2.518, 2.907, 2.313], [-3.777, 0.727, 2.313], [-1.256, 0.732, 3.847], [-7.558, -1.453, 3.855], [-8.807, 0.733, 3.855], [-5.039, 2.904, 3.85], [-6.295, 0.728, 3.852], [-2.523, 2.911, 3.85], [-3.775, 0.73, 3.847], [-2.516, 1.458, 4.358], [-1.26, 3.638, 4.356], [-5.036, 1.452, 4.364], [-3.784, -0.723, 4.358], [-8.812, -0.723, 4.366], [-6.296, -0.728, 4.362], [-7.548, 1.455, 4.374], [-1.248, 3.631, 5.902], [-2.514, 1.457, 5.901], [-3.78, -0.719, 5.902], [-5.042, 1.458, 5.911], [-8.808, -0.726, 5.913], [-7.56, 1.457, 5.922], [-6.306, -0.731, 5.915], [-3.78, 2.188, 6.396], [-2.511, 0.001, 6.403], [-1.253, 2.177, 6.413], [-6.302, 2.179, 6.423], [-5.045, 0.004, 6.413], [-8.812, -2.181, 6.435], [-7.553, 0.003, 6.437], [-3.784, 2.198, 7.953], [-2.522, 0.012, 7.962], [-1.26, 2.182, 7.972], [-5.046, 0.016, 7.987], [-6.3, 2.188, 8.001], [-0.001, 4.35, 8.012], [-7.56, -0.009, 8.022], [-2.518, 2.916, 8.438], [-3.775, 0.737, 8.459], [-1.257, 0.731, 8.465], [-5.047, 2.925, 8.484], [-6.307, 0.739, 8.492], [-7.561, -1.467, 8.501], [-0.007, 2.894, 8.495], [-3.707, 2.195, 10.089], [-2.258, -0.103, 10.136], [-5.114, 0.082, 10.183], [-6.762, 2.097, 10.336], [-0.587, 2.095, 10.37], [-0.302, 4.236, 11.866], [-7.297, -0.043, 11.877], [-4.921, 2.889, 12.11], [-2.751, 1.255, 12.135], [-2.562, 3.465, 13.356], [-5.025, 0.673, 13.38], [-6.96, 2.115, 13.349], [-0.655, 2.034, 13.354], [-7.267, -0.053, 14.799], [-2.761, 1.224, 14.855], [-0.335, 4.198, 14.797], [-4.843, 2.918, 14.833], [-6.929, 2.132, 16.223], [-2.571, 3.442, 16.223], [-0.673, 2.011, 16.227], [-5.033, 0.701, 16.235], [-7.266, -0.058, 17.654], [-2.758, 1.224, 17.623], [-0.333, 4.195, 17.654], [-4.843, 2.914, 17.599]]}, "structure_relaxed_in_r2scan": {"lattice_angstrom": [[0.0, 4.361, 0.0], [-8.812, -2.18, 0.0], [-2.826, 0.883, 34.444]], "species": ["V", "V", "V", "V", "Ir", "Ir", "Ir", "Ir", "V", "V", "V", "V", "V", "C", "C", "C", "C", "C", "C", "C", "C", "C", "C", "C", "C", "C", "C", "C", "C", "C", "C", "C", "C", "C", "C", "C", "C", "C", "C", "C", "C", "C", "C", "C", "C", "C", "C", "C", "C", "C", "C", "C", "C", "C", "C", "C", "C", "C", "C", "C", "C", "C", "C", "C", "C", "C", "C", "C", "C", "C", "C", "C", "C", "C", "C", "C", "C", "C", "C", "C", "C", "C", "C", "C", "C", "C", "C", "C", "C", "C", "C", "C", "C", "C", "C", "C", "C", "C", "C", "C", "C", "C", "C", "C", "C", "C", "C", "C", "C", "C", "C", "C", "C", "C", "C", "C", "C", "C", "C", "C", "C", "C", "C", "C", "C", "C", "C", "C", "C", "C", "C", "C", "C", "C", "C", "C", "C", "C", "C", "C", "C", "C", "C", "C", "C", "C", "C", "C", "C", "C", "C", "C", "C", "V", "V", "V", "V", "V", "Ir", "Ir", "Ir", "Ir", "V", "V", "V", "V", "Ir", "Ir", "Ir", "Ir", "V", "V", "V", "V", "Ir", "Ir", "Ir", "Ir"], "cartesian_positions_angstrom": [[-4.236, 1.009, -15.377], [-6.707, -1.166, -15.496], [-0.031, 2.635, -15.41], [-2.201, -0.411, -15.378], [-2.184, 1.83, -14.12], [0.142, 0.433, -14.104], [-6.506, 0.941, -13.98], [-4.638, 3.18, -13.965], [-4.393, 0.844, -12.458], [-6.843, -1.234, -12.415], [-8.714, 0.644, -12.386], [-2.853, 3.06, -12.16], [-1.312, 0.671, -12.152], [-6.285, 2.196, -10.56], [-5.024, 0.01, -10.556], [-7.547, -0.008, -10.571], [-8.795, 2.155, -10.547], [-3.789, 2.165, -10.514], [-1.262, 2.176, -10.549], [-2.53, -0.0, -10.484], [-6.29, 0.737, -10.094], [-5.036, 2.916, -10.059], [-7.546, -1.461, -10.05], [0.01, 2.895, -10.046], [-3.782, 0.726, -10.008], [-2.516, 2.895, -10.009], [-1.254, 0.708, -10.016], [-6.296, 0.731, -8.502], [-5.038, 2.913, -8.485], [-8.811, 0.72, -8.478], [-7.55, -1.454, -8.482], [-3.783, 0.728, -8.46], [-1.252, 0.725, -8.464], [-2.519, 2.901, -8.458], [-6.294, -0.722, -7.979], [-5.042, 1.458, -7.972], [-7.55, 1.452, -7.98], [-3.782, -0.728, -7.962], [-1.256, 3.63, -7.966], [-8.806, -0.729, -7.968], [-2.519, 1.449, -7.961], [-5.04, 1.455, -6.426], [-7.554, 1.451, -6.429], [-6.296, -0.725, -6.428], [-2.517, 1.451, -6.418], [0.001, 1.452, -6.422], [-3.779, -0.729, -6.42], [-1.258, 3.632, -6.419], [-3.779, 2.178, -5.909], [-7.553, -0.001, -5.912], [-5.039, 0.001, -5.912], [-6.298, 2.18, -5.915], [0.002, -0.001, -5.91], [-2.519, -0.002, -5.908], [-1.259, 2.178, -5.91], [-7.554, -0.0, -4.369], [-5.037, -0.001, -4.368], [-3.778, 2.178, -4.366], [-8.812, 2.179, -4.367], [-6.295, 2.18, -4.371], [-1.259, 2.179, -4.369], [-2.517, -0.002, -4.366], [-5.037, 2.906, -3.855], [-2.518, 2.906, -3.854], [-3.778, 0.724, -3.854], [-8.813, 0.725, -3.854], [-1.259, 0.726, -3.854], [-6.296, 0.726, -3.855], [-7.552, -1.455, -3.855], [-5.036, 2.907, -2.313], [-2.518, 2.907, -2.313], [-3.777, 0.727, -2.313], [-8.812, 0.727, -2.313], [-1.259, 0.727, -2.313], [-6.294, 0.727, -2.313], [-7.553, -1.454, -2.313], [-3.777, -0.727, -1.799], [-1.259, 3.634, -1.799], [-2.518, 1.454, -1.799], [-7.553, 1.454, -1.799], [0.0, 1.454, -1.799], [-5.036, 1.454, -1.799], [-6.294, -0.727, -1.799], [-3.777, -0.727, -0.257], [-1.259, 3.634, -0.257], [-2.518, 1.454, -0.257], [-7.553, 1.454, -0.257], [0.0, 1.454, -0.257], [-5.036, 1.454, -0.257], [-6.294, -0.727, -0.257], [-2.518, 0.0, 0.257], [0.0, 4.361, 0.257], [-1.259, 2.18, 0.257], [-6.294, 2.18, 0.257], [-7.553, 0.0, 0.257], [-3.777, 2.18, 0.257], [-5.036, 0.0, 0.257], [-2.518, 0.0, 1.799], [0.0, 4.361, 1.799], [-1.259, 2.18, 1.799], [-6.294, 2.18, 1.799], [-7.553, 0.0, 1.799], [-3.777, 2.18, 1.799], [-5.036, 0.0, 1.799], [-1.259, 0.727, 2.313], [-7.553, -1.454, 2.313], [-8.812, 0.727, 2.313], [-5.036, 2.907, 2.313], [-6.294, 0.727, 2.313], [-2.518, 2.907, 2.313], [-3.777, 0.727, 2.313], [-1.256, 0.73, 3.854], [-7.553, -1.454, 3.858], [-8.81, 0.727, 3.856], [-5.038, 2.911, 3.856], [-6.296, 0.728, 3.856], [-2.518, 2.91, 3.854], [-3.777, 0.73, 3.854], [-2.518, 1.456, 4.363], [-1.256, 3.637, 4.364], [-5.037, 1.456, 4.364], [-3.779, -0.724, 4.366], [-8.808, -0.726, 4.37], [-6.297, -0.724, 4.372], [-7.553, 1.452, 4.373], [-1.251, 3.633, 5.907], [-2.516, 1.456, 5.906], [-3.781, -0.722, 5.913], [-5.041, 1.456, 5.91], [-8.805, -0.732, 5.916], [-7.554, 1.447, 5.923], [-6.299, -0.727, 5.922], [-3.783, 2.182, 6.41], [-2.514, 0.003, 6.403], [-1.254, 2.177, 6.405], [-6.296, 2.178, 6.424], [-5.04, 0.006, 6.422], [-8.808, -2.186, 6.431], [-7.552, -0.005, 6.445], [-3.782, 2.2, 7.962], [-2.518, 0.015, 7.956], [-1.256, 2.183, 7.953], [-5.048, 0.016, 7.99], [-6.3, 2.188, 7.989], [0.002, 4.352, 8.007], [-7.559, -0.01, 8.037], [-2.506, 2.912, 8.431], [-3.772, 0.732, 8.492], [-1.243, 0.743, 8.46], [-5.055, 2.935, 8.494], [-6.304, 0.736, 8.513], [-7.558, -1.47, 8.502], [-0.014, 2.897, 8.5], [-3.713, 2.217, 10.094], [-2.14, -0.147, 10.12], [-5.122, 0.098, 10.308], [-6.887, 2.001, 10.348], [-0.587, 2.09, 10.418], [-0.336, 4.126, 11.91], [-7.274, -0.154, 11.928], [-5.08, 2.559, 12.079], [-2.77, 1.143, 12.072], [-2.756, 3.389, 13.348], [-4.93, 0.34, 13.378], [-7.059, 1.948, 13.421], [-0.721, 1.948, 13.328], [-7.33, -0.204, 14.791], [-2.787, 1.163, 14.809], [-0.432, 4.075, 14.777], [-4.988, 2.656, 14.825], [-7.027, 1.933, 16.227], [-2.772, 3.426, 16.201], [-0.751, 1.918, 16.157], [-5.011, 0.43, 16.209], [-7.347, -0.226, 17.618], [-2.789, 1.202, 17.586], [-0.447, 4.055, 17.603], [-4.995, 2.69, 17.597]]}}, {"contact_face": "(001)", "contact_strains_percent": [0.6, -5.9], "area_angstrom2": 54.9, "formula": "C180Ir24V30", "electron_barrier_eV": 3.87, "hole_barrier_eV": 1.42, "interface_energy_J_per_m2": 3.58, "k_mesh": [4, 4, 1], "largest_force_eV_per_angstrom": 0.261, "relaxation_settled": true, "thickest_mixed_layer_angstrom": 0.0, "contact_atoms": 54, "contact_atoms_over_3.6_angstrom_from_the_semiconductors": 30, "structure_from_the_learned_potential": {"lattice_angstrom": [[-1.259, 6.541, 0.0], [-7.553, -4.361, 0.0], [0.814, 0.749, 32.193]], "species": ["V", "V", "V", "V", "V", "V", "Ir", "Ir", "Ir", "Ir", "Ir", "Ir", "V", "V", "V", "V", "V", "V", "C", "C", "C", "C", "C", "C", "C", "C", "C", "C", "C", "C", "C", "C", "C", "C", "C", "C", "C", "C", "C", "C", "C", "C", "C", "C", "C", "C", "C", "C", "C", "C", "C", "C", "C", "C", "C", "C", "C", "C", "C", "C", "C", "C", "C", "C", "C", "C", "C", "C", "C", "C", "C", "C", "C", "C", "C", "C", "C", "C", "C", "C", "C", "C", "C", "C", "C", "C", "C", "C", "C", "C", "C", "C", "C", "C", "C", "C", "C", "C", "C", "C", "C", "C", "C", "C", "C", "C", "C", "C", "C", "C", "C", "C", "C", "C", "C", "C", "C", "C", "C", "C", "C", "C", "C", "C", "C", "C", "C", "C", "C", "C", "C", "C", "C", "C", "C", "C", "C", "C", "C", "C", "C", "C", "C", "C", "C", "C", "C", "C", "C", "C", "C", "C", "C", "C", "C", "C", "C", "C", "C", "C", "C", "C", "C", "C", "C", "C", "C", "C", "C", "C", "C", "C", "C", "C", "C", "C", "C", "C", "C", "C", "C", "C", "C", "C", "C", "C", "C", "C", "C", "C", "C", "C", "C", "C", "C", "C", "C", "C", "V", "V", "V", "V", "V", "V", "Ir", "Ir", "Ir", "Ir", "Ir", "Ir", "V", "V", "V", "V", "V", "V", "Ir", "Ir", "Ir", "Ir", "Ir", "Ir", "V", "V", "V", "V", "V", "V", "Ir", "Ir", "Ir", "Ir", "Ir", "Ir"], "cartesian_positions_angstrom": [[-3.202, 3.878, -13.188], [-3.036, 0.562, -13.198], [-5.312, 0.253, -13.191], [-7.401, -3.412, -13.183], [-0.924, 4.243, -13.18], [-6.405, 3.457, -13.154], [-1.704, 2.204, -11.836], [-3.806, -1.414, -11.796], [-6.635, -1.353, -11.764], [-4.55, 2.238, -11.744], [-1.171, -0.68, -11.746], [-7.186, 1.464, -11.659], [-2.721, 0.607, -10.256], [-5.326, 0.274, -10.245], [-7.486, -3.325, -10.245], [-3.483, 3.847, -10.167], [-6.23, 3.548, -10.162], [-0.921, 3.93, -10.14], [-1.269, 0.723, -8.5], [-5.05, -1.452, -8.483], [-3.813, 0.711, -8.473], [-2.516, 2.938, -8.47], [-2.514, -1.438, -8.47], [-6.289, -3.623, -8.469], [-5.036, 2.934, -8.47], [-7.574, -1.447, -8.466], [-6.294, 0.716, -8.456], [-1.254, 5.093, -8.455], [-2.53, 1.469, -8.03], [-7.546, 1.453, -8.006], [-7.567, -2.892, -7.999], [-5.044, 1.464, -7.998], [-2.512, 5.817, -7.995], [-3.786, -0.737, -7.992], [-6.305, -0.733, -7.984], [-3.786, 3.655, -7.975], [-5.038, -2.887, -7.972], [-1.266, 3.641, -7.958], [-2.519, 1.459, -6.434], [-7.537, 1.456, -6.424], [-7.556, -2.914, -6.421], [-3.778, -0.739, -6.423], [-5.033, 1.45, -6.42], [-2.52, 5.829, -6.425], [-6.297, -0.724, -6.414], [-3.76, 3.634, -6.408], [-5.037, -2.899, -6.408], [-1.267, 3.635, -6.405], [-2.529, 0.004, -5.919], [-3.777, 2.175, -5.912], [-1.258, 2.177, -5.914], [-5.029, -0.006, -5.909], [-3.768, -2.187, -5.909], [-6.285, 2.183, -5.914], [-8.805, 2.176, -5.918], [-7.559, 0.003, -5.912], [-6.299, -2.174, -5.912], [-2.516, 4.377, -5.904], [-2.518, 0.001, -4.372], [-3.767, 2.181, -4.363], [-5.035, 0.001, -4.363], [-1.253, 2.174, -4.365], [-3.782, -2.185, -4.365], [-6.292, 2.181, -4.366], [-6.298, -2.185, -4.366], [-2.526, 4.365, -4.36], [-7.551, -4.362, -4.371], [-7.553, 0.006, -4.366], [-5.039, -1.454, -3.854], [-6.294, 0.727, -3.851], [-2.528, -1.451, -3.855], [-3.774, 0.724, -3.857], [-5.032, 2.902, -3.855], [-1.258, 0.723, -3.855], [-2.508, 2.908, -3.854], [-6.294, -3.636, -3.854], [-7.55, -1.449, -3.855], [-1.263, 5.087, -3.851], [-5.036, -1.454, -2.313], [-6.294, 0.727, -2.313], [-2.518, -1.454, -2.313], [-3.777, 0.727, -2.313], [-5.036, 2.907, -2.313], [-1.259, 0.727, -2.313], [-2.518, 2.907, -2.313], [-6.294, -3.634, -2.313], [-7.553, -1.454, -2.313], [-1.259, 5.088, -2.313], [-3.777, -0.727, -1.799], [-5.036, 1.454, -1.799], [-1.259, -0.727, -1.799], [-2.518, 1.454, -1.799], [-3.777, 3.634, -1.799], [-7.553, -2.907, -1.799], [-1.259, 3.634, -1.799], [-5.036, -2.907, -1.799], [-6.294, -0.727, -1.799], [-7.553, 1.454, -1.799], [-3.777, -0.727, -0.257], [-5.036, 1.454, -0.257], [-1.259, -0.727, -0.257], [-2.518, 1.454, -0.257], [-3.777, 3.634, -0.257], [-7.553, -2.907, -0.257], [-1.259, 3.634, -0.257], [-5.036, -2.907, -0.257], [-6.294, -0.727, -0.257], [-7.553, 1.454, -0.257], [-2.518, 0.0, 0.257], [-3.777, 2.18, 0.257], [-7.553, -4.361, 0.257], [-1.259, 2.18, 0.257], [-2.518, 4.361, 0.257], [-6.294, -2.18, 0.257], [-7.553, 0.0, 0.257], [-3.777, -2.18, 0.257], [-5.036, 0.0, 0.257], [-6.294, 2.18, 0.257], [-2.518, 0.0, 1.799], [-3.777, 2.18, 1.799], [-7.553, -4.361, 1.799], [-1.259, 2.18, 1.799], [-2.518, 4.361, 1.799], [-6.294, -2.18, 1.799], [-7.553, 0.0, 1.799], [-3.777, -2.18, 1.799], [-5.036, 0.0, 1.799], [-6.294, 2.18, 1.799], [-1.259, 0.727, 2.313], [-2.518, 2.907, 2.313], [-6.294, -3.634, 2.313], [-7.553, -1.454, 2.313], [-1.259, 5.088, 2.313], [-5.036, -1.454, 2.313], [-6.294, 0.727, 2.313], [-2.518, -1.454, 2.313], [-3.777, 0.727, 2.313], [-5.036, 2.907, 2.313], [-1.264, 0.728, 3.854], [-2.517, 2.907, 3.855], [-6.291, -3.639, 3.85], [-7.553, -1.457, 3.853], [-1.263, 5.09, 3.854], [-5.039, -1.458, 3.853], [-6.295, 0.727, 3.854], [-2.523, -1.448, 3.854], [-3.78, 0.734, 3.858], [-5.03, 2.905, 3.855], [-3.785, -0.724, 4.368], [-6.297, -0.724, 4.368], [-6.288, 3.627, 4.361], [-7.558, -2.914, 4.359], [-2.521, 1.456, 4.369], [-3.776, 3.639, 4.364], [-1.255, 3.634, 4.361], [-7.559, 1.452, 4.365], [-5.038, 1.449, 4.375], [-1.264, -0.725, 4.365], [-6.296, 3.634, 5.902], [-3.774, 3.634, 5.907], [-7.56, -2.914, 5.902], [-2.517, 1.459, 5.914], [-3.784, -0.724, 5.914], [-6.29, -0.724, 5.916], [-7.557, 1.452, 5.915], [-1.26, -0.722, 5.911], [-1.258, 3.633, 5.908], [-5.041, 1.462, 5.92], [-6.301, -2.186, 6.397], [-3.779, -2.182, 6.407], [-3.776, 2.187, 6.419], [-6.304, 2.183, 6.421], [-2.515, 4.362, 6.411], [-1.264, 6.539, 6.424], [-2.525, -0.002, 6.418], [-7.549, 0.002, 6.421], [-1.255, 2.185, 6.413], [-5.036, 0.007, 6.43], [-6.289, -2.186, 7.951], [-5.03, 4.34, 7.975], [-3.767, 2.192, 7.986], [-6.299, 2.183, 7.992], [-2.515, 4.339, 7.983], [-2.512, -0.006, 7.993], [-0.009, 0.003, 8.003], [-1.246, 2.186, 7.985], [-7.538, -0.012, 8.008], [-5.025, -0.012, 8.029], [-1.264, 0.734, 8.45], [-7.56, 2.908, 8.452], [-3.743, 0.743, 8.468], [-7.526, -1.463, 8.454], [-5.041, 2.895, 8.473], [-1.263, 5.08, 8.471], [-3.782, 5.064, 8.465], [-5.043, -1.485, 8.471], [-2.502, 2.904, 8.484], [-6.282, 0.74, 8.506], [-6.603, -2.426, 10.135], [-4.038, -2.308, 10.163], [-2.572, 4.534, 10.18], [-2.195, 1.3, 10.222], [-7.598, 0.554, 10.259], [-4.76, 0.992, 10.279], [-0.346, 0.094, 11.668], [-2.981, -0.677, 11.731], [-0.894, 2.918, 11.761], [-6.366, 2.243, 11.769], [-5.825, -0.641, 11.803], [-3.732, 2.978, 11.82], [-2.38, 4.646, 13.161], [-6.602, -2.672, 13.181], [-7.68, 0.606, 13.19], [-2.218, 1.308, 13.187], [-4.326, -2.304, 13.188], [-4.496, 0.986, 13.202], [-2.988, -0.689, 14.649], [-6.342, 2.222, 14.658], [-0.892, 2.942, 14.644], [-3.721, 3.002, 14.655], [-5.828, -0.644, 14.66], [-0.368, 0.09, 14.655], [-4.327, -2.309, 16.1], [-7.68, 0.595, 16.097], [-2.23, 1.327, 16.097], [-2.386, 4.62, 16.094], [-4.485, 0.983, 16.098], [-6.587, -2.645, 16.097], [-2.993, -0.694, 17.541], [-6.344, 2.22, 17.536], [-0.886, 2.951, 17.533], [-3.724, 2.998, 17.545], [-5.823, -0.635, 17.55], [-0.369, 0.087, 17.536]]}, "structure_relaxed_in_r2scan": {"lattice_angstrom": [[-1.259, 6.541, 0.0], [-7.553, -4.361, 0.0], [0.881, 0.652, 32.205]], "species": ["V", "V", "V", "V", "V", "V", "Ir", "Ir", "Ir", "Ir", "Ir", "Ir", "V", "V", "V", "V", "V", "V", "C", "C", "C", "C", "C", "C", "C", "C", "C", "C", "C", "C", "C", "C", "C", "C", "C", "C", "C", "C", "C", "C", "C", "C", "C", "C", "C", "C", "C", "C", "C", "C", "C", "C", "C", "C", "C", "C", "C", "C", "C", "C", "C", "C", "C", "C", "C", "C", "C", "C", "C", "C", "C", "C", "C", "C", "C", "C", "C", "C", "C", "C", "C", "C", "C", "C", "C", "C", "C", "C", "C", "C", "C", "C", "C", "C", "C", "C", "C", "C", "C", "C", "C", "C", "C", "C", "C", "C", "C", "C", "C", "C", "C", "C", "C", "C", "C", "C", "C", "C", "C", "C", "C", "C", "C", "C", "C", "C", "C", "C", "C", "C", "C", "C", "C", "C", "C", "C", "C", "C", "C", "C", "C", "C", "C", "C", "C", "C", "C", "C", "C", "C", "C", "C", "C", "C", "C", "C", "C", "C", "C", "C", "C", "C", "C", "C", "C", "C", "C", "C", "C", "C", "C", "C", "C", "C", "C", "C", "C", "C", "C", "C", "C", "C", "C", "C", "C", "C", "C", "C", "C", "C", "C", "C", "C", "C", "C", "C", "C", "C", "V", "V", "V", "V", "V", "V", "Ir", "Ir", "Ir", "Ir", "Ir", "Ir", "V", "V", "V", "V", "V", "V", "Ir", "Ir", "Ir", "Ir", "Ir", "Ir", "V", "V", "V", "V", "V", "V", "Ir", "Ir", "Ir", "Ir", "Ir", "Ir"], "cartesian_positions_angstrom": [[-3.204, 3.951, -13.208], [-3.11, 0.634, -13.227], [-5.33, 0.317, -13.242], [-7.414, -3.337, -13.229], [-0.967, 4.291, -13.218], [-6.44, 3.533, -13.176], [-1.732, 2.231, -11.833], [-3.822, -1.347, -11.795], [-6.652, -1.284, -11.771], [-4.591, 2.296, -11.777], [-1.211, -0.586, -11.774], [-7.225, 1.511, -11.68], [-2.603, 0.725, -10.174], [-5.385, 0.339, -10.324], [-7.422, -3.266, -10.285], [-3.532, 3.89, -10.173], [-6.205, 3.645, -10.155], [-0.978, 4.01, -10.188], [-1.258, 0.721, -8.49], [-5.048, -1.445, -8.479], [-3.817, 0.71, -8.484], [-2.514, 2.939, -8.47], [-2.517, -1.434, -8.46], [-6.288, -3.625, -8.488], [-5.033, 2.94, -8.466], [-7.567, -1.448, -8.476], [-6.296, 0.718, -8.483], [-1.26, 5.099, -8.46], [-2.529, 1.474, -8.022], [-7.548, 1.457, -8.021], [-7.559, -2.89, -7.996], [-5.048, 1.47, -8.005], [-2.513, 5.816, -7.996], [-3.789, -0.733, -7.989], [-6.306, -0.73, -7.992], [-3.781, 3.652, -7.959], [-5.039, -2.887, -7.962], [-1.261, 3.641, -7.961], [-2.521, 1.446, -6.43], [-7.552, 1.46, -6.434], [-7.557, -2.908, -6.419], [-3.776, -0.726, -6.42], [-5.031, 1.462, -6.427], [-2.514, 5.814, -6.426], [-6.297, -0.729, -6.417], [-3.776, 3.638, -6.403], [-5.038, -2.904, -6.407], [-1.252, 3.638, -6.403], [-2.514, -0.004, -5.916], [-3.772, 2.18, -5.916], [-1.263, 2.18, -5.92], [-5.034, 0.003, -5.919], [-3.779, -2.175, -5.907], [-6.294, 2.178, -5.918], [-8.815, 2.181, -5.918], [-7.548, 0.009, -5.914], [-6.299, -2.178, -5.912], [-2.516, 4.363, -5.91], [-2.517, 0.001, -4.367], [-3.778, 2.177, -4.367], [-5.037, -0.0, -4.371], [-1.265, 2.178, -4.368], [-3.77, -2.175, -4.363], [-6.291, 2.181, -4.37], [-6.295, -2.178, -4.364], [-2.509, 4.361, -4.367], [-7.548, -4.359, -4.37], [-7.551, -0.002, -4.366], [-5.033, -1.453, -3.856], [-6.294, 0.728, -3.856], [-2.508, -1.453, -3.854], [-3.777, 0.723, -3.856], [-5.035, 2.911, -3.856], [-1.256, 0.726, -3.856], [-2.521, 2.907, -3.856], [-6.291, -3.632, -3.854], [-7.558, -1.458, -3.856], [-1.254, 5.091, -3.854], [-5.036, -1.454, -2.313], [-6.294, 0.727, -2.313], [-2.518, -1.454, -2.313], [-3.777, 0.727, -2.313], [-5.036, 2.907, -2.313], [-1.259, 0.727, -2.313], [-2.518, 2.907, -2.313], [-6.294, -3.634, -2.313], [-7.553, -1.454, -2.313], [-1.259, 5.088, -2.313], [-3.777, -0.727, -1.799], [-5.036, 1.454, -1.799], [-1.259, -0.727, -1.799], [-2.518, 1.454, -1.799], [-3.777, 3.634, -1.799], [-7.553, -2.907, -1.799], [-1.259, 3.634, -1.799], [-5.036, -2.907, -1.799], [-6.294, -0.727, -1.799], [-7.553, 1.454, -1.799], [-3.777, -0.727, -0.257], [-5.036, 1.454, -0.257], [-1.259, -0.727, -0.257], [-2.518, 1.454, -0.257], [-3.777, 3.634, -0.257], [-7.553, -2.907, -0.257], [-1.259, 3.634, -0.257], [-5.036, -2.907, -0.257], [-6.294, -0.727, -0.257], [-7.553, 1.454, -0.257], [-2.518, 0.0, 0.257], [-3.777, 2.18, 0.257], [-7.553, -4.361, 0.257], [-1.259, 2.18, 0.257], [-2.518, 4.361, 0.257], [-6.294, -2.18, 0.257], [-7.553, 0.0, 0.257], [-3.777, -2.18, 0.257], [-5.036, 0.0, 0.257], [-6.294, 2.18, 0.257], [-2.518, 0.0, 1.799], [-3.777, 2.18, 1.799], [-7.553, -4.361, 1.799], [-1.259, 2.18, 1.799], [-2.518, 4.361, 1.799], [-6.294, -2.18, 1.799], [-7.553, 0.0, 1.799], [-3.777, -2.18, 1.799], [-5.036, 0.0, 1.799], [-6.294, 2.18, 1.799], [-1.259, 0.727, 2.313], [-2.518, 2.907, 2.313], [-6.294, -3.634, 2.313], [-7.553, -1.454, 2.313], [-1.259, 5.088, 2.313], [-5.036, -1.454, 2.313], [-6.294, 0.727, 2.313], [-2.518, -1.454, 2.313], [-3.777, 0.727, 2.313], [-5.036, 2.907, 2.313], [-1.265, 0.724, 3.855], [-2.521, 2.908, 3.856], [-6.299, -3.64, 3.854], [-7.554, -1.456, 3.856], [-1.258, 5.085, 3.855], [-5.036, -1.458, 3.855], [-6.292, 0.723, 3.856], [-2.517, -1.455, 3.855], [-3.778, 0.726, 3.856], [-5.044, 2.902, 3.855], [-3.778, -0.728, 4.367], [-6.294, -0.729, 4.368], [-6.301, 3.63, 4.365], [-7.559, -2.913, 4.366], [-2.52, 1.454, 4.369], [-3.784, 3.631, 4.361], [-1.259, 3.632, 4.366], [-7.553, 1.448, 4.369], [-5.036, 1.449, 4.373], [-1.258, -0.729, 4.369], [-6.298, 3.626, 5.907], [-3.781, 3.634, 5.905], [-7.556, -2.915, 5.913], [-2.516, 1.455, 5.914], [-3.781, -0.722, 5.917], [-6.292, -0.724, 5.92], [-7.558, 1.454, 5.918], [-1.262, -0.727, 5.918], [-1.257, 3.634, 5.915], [-5.037, 1.454, 5.922], [-6.299, -2.183, 6.399], [-3.785, -2.182, 6.401], [-3.775, 2.185, 6.414], [-6.3, 2.177, 6.421], [-2.52, 4.358, 6.412], [-1.266, 6.537, 6.432], [-2.523, -0.003, 6.426], [-7.551, 0.002, 6.425], [-1.254, 2.185, 6.416], [-5.034, 0.003, 6.438], [-6.29, -2.19, 7.952], [-5.034, 4.341, 7.958], [-3.764, 2.19, 7.98], [-6.296, 2.182, 7.992], [-2.514, 4.342, 7.973], [-2.509, -0.011, 7.998], [-0.006, -0.0, 8.019], [-1.245, 2.184, 7.99], [-7.54, -0.014, 8.009], [-5.023, -0.015, 8.039], [-1.263, 0.731, 8.468], [-7.553, 2.898, 8.461], [-3.736, 0.75, 8.484], [-7.534, -1.462, 8.464], [-5.035, 2.887, 8.467], [-1.262, 5.083, 8.492], [-3.786, 5.064, 8.468], [-5.044, -1.49, 8.466], [-2.505, 2.901, 8.481], [-6.284, 0.742, 8.503], [-6.559, -2.463, 10.165], [-3.99, -2.339, 10.163], [-2.623, 4.446, 10.173], [-2.107, 1.27, 10.287], [-7.614, 0.523, 10.284], [-4.834, 0.966, 10.249], [-0.321, 0.071, 11.663], [-2.953, -0.703, 11.746], [-0.879, 2.893, 11.763], [-6.349, 2.201, 11.792], [-5.8, -0.631, 11.797], [-3.722, 2.934, 11.808], [-2.348, 4.609, 13.173], [-6.561, -2.686, 13.199], [-7.673, 0.568, 13.226], [-2.202, 1.274, 13.22], [-4.328, -2.339, 13.206], [-4.428, 0.953, 13.228], [-2.958, -0.714, 14.653], [-6.317, 2.2, 14.655], [-0.868, 2.924, 14.644], [-3.693, 2.966, 14.65], [-5.795, -0.678, 14.659], [-0.336, 0.049, 14.639], [-4.311, -2.343, 16.109], [-7.655, 0.561, 16.101], [-2.21, 1.288, 16.09], [-2.34, 4.594, 16.085], [-4.445, 0.964, 16.101], [-6.55, -2.671, 16.092], [-2.96, -0.715, 17.548], [-6.314, 2.203, 17.552], [-0.862, 2.926, 17.535], [-3.691, 2.97, 17.542], [-5.788, -0.677, 17.549], [-0.336, 0.053, 17.542]]}}], "notes_on_the_results": {"notes": ["the search could add or remove atoms at the chemical potentials given, as if from a reservoir, and the interface energy includes what that gained; had the two crystals been their only source, with pure elements left over, the same cells would give 4.25 J/m², or less if those elements reacted in turn"]}, "run_times": ["structure search with the learned potential PET-MAD, 6 runs (178 to 247 atoms): 1,013 to 1,671 s each on 16 vCPUs (AMD EPYC, Intel Xeon).", "r²SCAN relaxation in our DFT code, 2 runs (178 to 234 atoms): 422 to 1,086 s each on 16 vCPUs (AMD EPYC, Intel Xeon).", "r²SCAN single point in our DFT code (178 atoms): 1,513 s on 16 vCPUs (AMD EPYC).", "r²SCAN single point in our DFT code (234 atoms): 342 s on 16 vCPUs (Intel Xeon)."]}